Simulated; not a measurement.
{"formula": "Sc6OsZn5", "space_group": "Cmmm", "property": "electric field gradients and quadrupole couplings", "method": {"name": "r²SCAN", "program": "dft", "known_error": "These runs use's own PAW data, which differ from the ground state's."}, "notes": ["The gradients are for atoms at rest. Vzz is the tensor's principal value of largest size. A coupling is the size of eQVzz/h, for the isotope's tabulated quadrupole moment Q (Stone, IAEA, INDC(NDS)-0833, 2021). A site's number counts its element's sites in the structure's order.", "Spin–orbit coupling is left out, which can move the gradients at and beside Os. In our tests it moved some heavy elements' by next to nothing, and Bi's in Bi₂Se₃ by over half.", "We haven't compared a gradient at Os with measurement, so the known error doesn't cover it."], "caution": "Some of these results are doubtful; see the notes after them.", "structure": {"cell": {"a": 4.658, "b": 13.972, "c": 6.667}, "sites": [["Sc", "4k", 0, 0, 0.2396], ["Sc", "8n", 0, 0.3376, 0.2433], ["Os", "2b", 0.5, 0, 0], ["Zn", "2c", 0.5, 0, 0.5], ["Zn", "4i", 0, 0.1664, 0], ["Zn", "4j", 0, 0.1671, 0.5]], "relaxed_in": "r²SCAN", "starting_structure": "a calculated one from the Alexandria database"}, "values": {"sites": {"Sc1": {"Vzz_1e21_V_per_m2": 1.89, "asymmetry": 0.88, "isotope": "45Sc", "quadrupole_coupling_size_MHz": 10.0, "highest_NQR_line_MHz": 1.97}, "Sc2": {"Vzz_1e21_V_per_m2": -1.72, "asymmetry": 0.27, "isotope": "45Sc", "quadrupole_coupling_size_MHz": 9.13, "highest_NQR_line_MHz": 1.94}, "Os": {"Vzz_1e21_V_per_m2": 2.41, "asymmetry": 0.01, "Vzz_axis": "along c", "isotope": "189Os", "quadrupole_coupling_size_MHz": 50.2, "highest_NQR_line_MHz": 25.1}, "Zn1": {"Vzz_1e21_V_per_m2": 0.74, "asymmetry": 0.18, "isotope": "67Zn", "quadrupole_coupling_size_MHz": 2.17, "highest_NQR_line_MHz": 0.647}, "Zn2": {"Vzz_1e21_V_per_m2": -0.37, "asymmetry": 0.46, "isotope": "67Zn", "quadrupole_coupling_size_MHz": 1.09, "highest_NQR_line_MHz": 0.315}, "Zn3": {"Vzz_1e21_V_per_m2": -0.39, "asymmetry": 0.47, "isotope": "67Zn", "quadrupole_coupling_size_MHz": 1.15, "highest_NQR_line_MHz": 0.33}}}, "ground_state": {"method": "r²SCAN", "program": "dft", "energy_above_hull_meV_per_atom": 0, "magnetic_order": "none"}, "notes_on_the_results": {"notes": ["By Löwdin's projections in the DFT code, Os's d orbitals hold 7.32 electrons, and dxy + dx²−y² − (dxz + dyz)/2 − dz² is −0.02, with z along the axis of Vzz. These counts move charge from anions to cations, so they compare only between sites with like neighbours, and to about 0.03 electron. A positive imbalance makes Vzz more positive, but uneven p orbitals, which aren't counted, often outweigh it.", "At Sc1, Sc2, Zn1, Zn2 and Zn3, a coarser mesh of k-points may change the gradient by up to a quarter, or by 0.04 × 10²¹ V/m² where it is small.", "Where the asymmetry is near 1, Vzz's sign and axis say little."]}, "run_times": {"this_property": ["r²SCAN single point with electric field gradients (12 atoms, 900 k-points): 2.6 min on 4 vCPUs (Intel Xeon).", "r²SCAN single point with electric field gradients on a coarser k-mesh as a check (12 atoms, 432 k-points): 31 s on 4 vCPUs (Intel Xeon).", "r²SCAN single point (12 atoms, 432 k-points): 16 s on 16 vCPUs (Intel Xeon).", "Together these used 17 vCPU-minutes."]}}